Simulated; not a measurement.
{"formula": "RbNa2AgF8", "space_group": "P-1", "property": "effective masses", "method": {"name": "r²SCAN without spin–orbit coupling or phonons, as the bare bands' conductivity masses, averaged over each edge's carriers at 300 K", "program": "The DFT code and BoltzTraP2 26.3.1"}, "notes": ["A carrier's mass is the harmonic mean over directions.", "The distance to the next band is the least at one k-point, among the states within 0.1 eV of the edge.", "The moments are held in their order, which a real crystal may have lost at 300 K. Another order, even of nearly the same energy, can halve or double a heavy mass.", "Values are capped at 50 mₑ. A heavier mass is only rough, and the interpolation's noise can make it far too light.", "The remaining notes are on the crystal's structure and ground state.", "r²SCAN can choose the wrong magnetic order, or give one to a crystal that really has none."], "caution": "Some of these results are doubtful; see the notes after them.", "structure": {"cell": {"a": 4.961, "b": 4.856, "c": 7.731, "alpha": 95.36, "beta": 95.66, "gamma": 91.69}, "sites": [["Rb", "1a", 0, 0, 0], ["Na", "2i", 0.4662, 0.4772, 0.723], ["Ag", "1b", 0, 0, 0.5], ["F", "2i", 0.1553, 0.7821, 0.3178], ["F", "2i", 0.2345, 0.3095, 0.4653], ["F", "2i", 0.3038, 0.4972, 0.9988], ["F", "2i", 0.2906, 0.9086, 0.7029]], "relaxed_in": "r²SCAN", "starting_structure": "a calculated one from the Alexandria database"}, "values": {"electron_mass_mₑ": 11, "electron_masses_by_direction_mₑ": {"along [110]": 3.8, "at 2° from [1−10]": "over 50", "at 2° from the normal to the ab plane": "over 50"}, "electron_density_of_states_mass_mₑ": 12, "effective_density_of_conduction_states_at_300_K_per_cm3": 1.1e+21, "distance_to_the_next_conduction_band_of_its_spin_eV": 0.24, "hole_mass_mₑ": "over 50", "hole_masses_by_direction_mₑ": {"at 2° from [110]": 42, "at 10° from [1−11]": "over 50", "at 8° from [1−1−1]": "over 50"}, "hole_density_of_states_mass_mₑ": 20, "effective_density_of_valence_states_at_300_K_per_cm3": 2.3e+21, "distance_to_the_next_valence_band_of_its_spin_eV": 0.82}, "ground_state": {"method": "r²SCAN", "program": "dft", "energy_above_hull_meV_per_atom": 52, "magnetic_order": "antiferromagnetic"}, "notes_on_the_results": {"notes": ["Electrons: 3.78 mₑ along [110], 210 at 2° from [1−10] and 530 at 2° from the normal to the ab plane, with a harmonic mean of 11.1. Their density-of-states mass, with all bands and valleys, is 12.2 mₑ. At the edge's own wavevector, the next band of its spin lies 0.31 eV higher. Among the states within 0.1 eV of the edge, that vertical distance falls to about 0.24 eV.", "Holes: 42.1 mₑ at 2° from [110], 160 at 10° from [1−11] and 370 at 8° from [1−1−1], with a harmonic mean of 92. Their density-of-states mass, with all bands and valleys, is 20.1 mₑ. At the edge's own wavevector, the next band of its spin lies 0.90 eV lower. Among the states within 0.1 eV of the edge, that vertical distance falls to about 0.82 eV.", "The gap of these bands, 0.82 eV, is well under HSE06's, 2.32, so their edges may be other states than the real ones, or have other shapes.", "The magnetic cell is twice as large as the crystal's primitive cell. That folds the bands, so the next band can be the same one, brought from another wavevector.", "The remaining notes are on the crystal's structure and ground state.", "Started from a learned potential's guess instead, DFT relaxes the crystal into another form, with space group P-1 and 14.66 Å³ per atom, which is 10 meV per atom lower, and which the energy above the hull doesn't count.", "Without a U, the gap in r²SCAN of a compound with moments on an open d shell can be several times too narrow."], "on_the_method": {"known_error": "We have no test on magnets or on bands as narrow as its electrons' and holes', whose masses depend strongly on the functional, and whose real carriers often hop as small polarons."}}, "run_times": {"this_property": ["r²SCAN single point with band energies, 4 runs (24 atoms, 128 k-points, spin-polarised): from 67 s (bands at 74 k-points) to 90 s (bands at 320 k-points) on 16 vCPUs (Intel Xeon), summing to 5.4 min.", "BoltzTraP2, band interpolation and Boltzmann transport (24 atoms, 10 bands, 288 irreducible k-points): 5 s on 4 vCPUs (AMD EPYC).", "Together these used 86 vCPU-minutes."]}}